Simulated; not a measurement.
{"formula": "Y5Ir2Bi", "space_group": "I4/mcm", "property": "orbital make-up of the electronic states", "method": {"name": "r²SCAN, with Löwdin's projections of the states", "program": "our DFT code", "known_error": "In our tests on 61 crystals, our DFT code and VASP agreed within 0.05 eV on a centre and 1 point on a share nine times in ten, but another choice of orbitals often changes a share by 10 to 60% of itself, and typically moves a centre by 0.1 eV, or by 0.3 for an early metal's d and 0.7 for a metal's p."}, "notes": ["Our DFT code projects the states on free atoms' orbitals, made orthogonal by Löwdin's method, and our own script averages over energy, so counts and shares are approximate.", "The values leave out spin–orbit coupling."], "caution": "The crystal's structure or ground state is in some doubt; see the notes after the results.", "values": {"filled_shells": null, "shares_at_the_fermi_level_percent": null}, "structure": {"cell": {"a": 7.75, "c": 13.902}, "sites": [["Y", "4c", 0, 0, 0], ["Y", "16l", 0.157, 0.657, 0.131], ["Ir", "8h", 0.3592, 0.8592, 0], ["Bi", "4a", 0, 0, 0.25]], "relaxed_in": "r²SCAN", "starting_structure": "a calculated one from the Alexandria database"}, "ground_state": {"method": "r²SCAN", "program": "our DFT code", "energy_above_hull_meV_per_atom": 27, "magnetic_order": "ferromagnetic", "kind_of_order_is_decided_in_this_method": false}, "notes_on_the_results": {"notes": ["A run for this analysis departs from the ground state's: a moment differs by 0.39 μB. So one of the two isn't converged, or they are in different states. For that reason its figures, which follow, don't count as the crystal's values. Filled states per atom, of the shells that this analysis covers, with their centre, and in brackets their mean energies around the 10% and the 90% mark: Y 4d, 2.0 electrons at −2.17 eV (−4.09 to −0.22); Ir 5d, 8.1 electrons at −2.64 eV (−3.55 to −1.73); Bi 6s, 1.6 electrons at −11.33 eV (−11.41 to −10.06); Bi 6p, 3.9 electrons at −2.94 eV (−4.05 to −1.36). Energies are from the Fermi level, and states are counted down to −12 eV, or −17 for Y 4d, Bi 6s and Bi 6p. A shell may have gaps between its marks, and a little weight in a distant band can pull either one far out. The d shell of Y is wide enough to take in part of its neighbours' states, so its count can be too high.", "A run for this analysis departs from the ground state's: a moment differs by 0.39 μB. So one of the two isn't converged, or they are in different states. For that reason its figures, which follow, don't count as the crystal's values. States at the Fermi level, per eV and per atom of each element: Y 4d 0.904, Ir 5d 0.320, Bi 6s 0.011 and Bi 6p 0.201. So the states there are 68% Y 4d, 10% Ir 5d, 3% Bi 6p and 19% in other orbitals. The d shell of Y is wide enough to take in part of its neighbours' states, so its share can be too high. All the states, of both spins, per eV and atom: 0.826 at the Fermi level. Below it they average 0.817 over 0.3 eV and 0.497 over 1.5 eV, and above it 0.909 and 0.880. Within 1.5 eV of the Fermi level, and averaged over about 0.1 eV, that density is highest (1.26) at +1.00 eV. It is lowest (0.050) at −1.45 eV.", "The remaining notes are on the crystal's structure and ground state.", "The magnetic order is undecided, since the lowest states are too close to rank with confidence. DFT often gives a metal weak moments that the real one lacks, so this one's may not be real."]}, "run_times": {"this_property": ["Our DFT code, r²SCAN single point with density of states, 4 runs (16 atoms, 10×10×10 k-mesh for the density of states, spin-polarised): from 99 s (6×6×6 k-mesh) to 3.1 min (8×8×8 k-mesh) on 16 vCPUs (AMD EPYC), summing to 8.8 min."]}}